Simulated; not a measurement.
{"formula": "SrRhAg", "space_group": "Imma", "property": "orbital make-up of the electronic states", "method": {"name": "r²SCAN, with Löwdin's projections of the states", "program": "our DFT code", "known_error": "In our tests on 61 crystals, our DFT code and VASP agreed within 0.05 eV on a centre and 1 point on a share nine times in ten, but another choice of orbitals often changes a share by 10 to 60% of itself, and typically moves a centre by 0.1 eV, or by 0.3 for an early metal's d and 0.7 for a metal's p."}, "notes": ["Our DFT code projects the states on free atoms' orbitals, made orthogonal by Löwdin's method, and our own script averages over energy, so counts and shares are approximate.", "A shell's centre is the mean energy of the middle 80% of its filled states, over all its element's atoms, and its marks are the means around their 10% and 90% points. Its count includes its share of the bonds, so a formally empty shell has one too.", "Energies are from the Fermi level, and states are counted down to −12 eV. A shell may have gaps between its marks, so its centre is a mean and needn't be a level. Weight in a distant band can pull a mark far out, and the centre too.", "Densities of states are of both spins, and are converged to about 5%, except beside narrow peaks and in dips. Those at the Fermi level are averaged over about 0.1 eV, so beside a steep edge they take in its tail.", "The rest of the states lies in shells that aren't named, such as most elements' outer s, or in no orbital, as between the atoms. Most metals' empty p shells aren't projected on, so their neighbours' counts and shares take in part of that weight.", "The empty d shell of Sr is projected on for the shares, and not for the counts.", "The d shell of Sr is wide enough to take in part of the neighbours' states, so its weight at the Fermi level can be too high."], "structure": {"cell": {"a": 5.589, "b": 5.642, "c": 7.922}, "sites": [["Sr", "4e", 0, 0.25, 0.6326], ["Rh", "4a", 0, 0, 0], ["Ag", "4c", 0.25, 0.25, 0.25]], "relaxed_in": "r²SCAN", "starting_structure": "a calculated one from the Alexandria database"}, "values": {"filled_shells": {"Rh 4d": {"electrons_per_atom": 8.8, "centre_eV": -1.67, "lower_mark_eV": -3.3, "upper_mark_eV": -0.6}, "Ag 4d": {"electrons_per_atom": 9.8, "centre_eV": -5.13, "lower_mark_eV": -5.8, "upper_mark_eV": -4.0}}, "states_at_the_fermi_level_per_eV_per_atom": 0.71, "mean_states_per_eV_per_atom_in_ranges_from_the_fermi_level": {"−1.5 to 0 eV": 1.09, "−0.3 to 0 eV": 0.58, "0 to 0.3 eV": 0.68, "0 to 1.5 eV": 0.49}, "shares_at_the_fermi_level_percent": {"Rh 4d": 57, "Sr 4d": 14, "Ag 4d": 5, "the rest": 24}, "states_at_the_fermi_level_per_eV_per_atom_of_its_element": {"Sr 4d": 0.31, "Rh 4d": 1.22, "Ag 4d": 0.1}}, "ground_state": {"method": "r²SCAN", "program": "our DFT code", "energy_above_hull_meV_per_atom": 49, "magnetic_order": "none"}, "notes_on_the_results": {"notes": ["Within 1.5 eV of the Fermi level the density of states, per eV and atom and averaged over about 0.1 eV, is highest (2.61) at −1.35 eV. It stays above half of that from −2.18 to −1.12 eV, which reaches beyond those 1.5 eV. Within 1.5 eV of the Fermi level it is lowest (0.29) at +0.55 eV."]}, "run_times": {"this_property": ["Our DFT code, r²SCAN single point with density of states, 2 runs (6 atoms, 9×9×9 k-mesh, 17×17×17 k-mesh for the density of states): 27 s each on 16 vCPUs (AMD EPYC).", "Of these, the runs added for the analysis of the shells (methods run: r²SCAN) used 7.2 vCPU-minutes.", "Of these, the runs added for the analysis of the Fermi level (methods run: r²SCAN) used 7.2 vCPU-minutes.", "A calculation may also rest on runs that weren't added for it."]}}